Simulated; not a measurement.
{"formula": "ScNiSb", "space_group": "F-43m", "property": "point defect", "of": {"defect": "Sn on Sb's site"}, "method": {"name": "r²SCAN supercell at one k-point, searched from several starting structures in PBEsol, corrected for its size, and set against HSE06's band edges", "program": "VASP 6.6.1, with our DFT code for the band edges and the permittivity, and pydefect 0.10.1 for the correction", "known_error": "Twenty-four acceptors' levels were 0.26 eV from measured ones on average, and mostly too deep; formation energies were 0.5 eV off for Schottky and Frenkel pairs, nearly all in halides, and a like calculation of neutral oxygen vacancies was 0.8 eV off."}, "notes": ["Charges from +1 to −1 were calculated, in a supercell of 48 atoms whose images lie 10.5 Å apart. There, at one mean-value k-point, away from Γ, VASP relaxed eight defect structures with PBEsol, and then, with r²SCAN, the best at each charge that the defect held. A relaxation stops, often at its first step in the second functional, once it is predicted to gain under 4 meV more in the first or 8 meV in the second, and that gain is counted. One that runs out of steps may have up to 50 meV left. The size correction (after Kumagai and Oba) uses a static permittivity of 21.", "This method can miss carriers that trap themselves on low-spin Co in its oxides, so it may miss one on Ni here, and a shallow level may in truth be deep.", "Only the nearest neighbours are listed, so longer bonds may be left out."], "caution": "Some of these results are doubtful; see the notes after them.", "values": {"host_band_gap_eV": 0.39, "stable_charges": [0, -1], "transition_levels": [{"charges": "0/-1", "above_valence_band_eV": 0.02, "below_conduction_band_eV": 0.37, "kind": "shallow acceptor"}], "formation_energy_with_fermi_level_at_valence_band_top_eV": {"0": -0.28, "-1": -0.25}, "formation_energy_with_fermi_level_in_mid_gap_eV": -0.45, "growth_for_these_energies": {"favours_the_defect": "most", "chemical_potentials_from_elements_at_0_K_eV": {"Sn": -0.01, "Sb": -1.02}, "in_equilibrium_with": ["solid ScNiSn from the Materials Project"]}}, "structure": {"cell": {"a": 6.077}, "sites": [["Sc", "4a", 0, 0, 0], ["Ni", "4c", 0.25, 0.25, 0.25], ["Sb", "4b", 0.5, 0.5, 0.5]], "relaxed_in": "r²SCAN", "starting_structure": "a calculated one from the Materials Project"}, "ground_state": {"method": "r²SCAN", "program": "our DFT code", "energy_above_hull_meV_per_atom": 0, "magnetic_order": "none"}, "notes_on_the_results": {"notes": ["Its formation energy is below zero at every Fermi level, so either the crystal takes up this defect in bulk, or a competing phase that would limit it isn't listed.", "Aligned by the mean electrostatic potential, HSE06's valence-band top lies 0.04 eV below r²SCAN's, and its conduction-band bottom 0.01 eV above r²SCAN's, whose gap is 0.34 eV with the supercell's settings. These values leave out spin–orbit coupling, which narrows the ground state's gap by 0.03 eV. Unless it is said below, a deep level stays put while those edges move, so its depth changes by that edge's shift.", "The level (0/−1) is shallow: no deeper state of its hole was found by a search that began in PBEsol, and a hydrogen-like model with a calculated band mass of 0.69 free-electron masses binds it by roughly 0.022 eV.", "At a charge of −1, it has 4 Ni at 2.66 Å and 6 Sc at 3.02 Å, where Sb had 4 Ni at 2.63 Å and 6 Sc at 3.04 Å.", "The remaining notes are on the crystal's structure and ground state.", "Without spin–orbit coupling, a narrow gap in r²SCAN of a compound of Sb, Te, Hg or Tl can be too wide as well as too narrow."]}, "run_times": {"this_property": ["Our DFT code, r²SCAN single point (3 atoms, 6×6×6 k-mesh): 3 s on 4 vCPUs (Intel Xeon Platinum 8488C).", "Our DFT code, HSE06 single point with band energies (3 atoms, 7×7×7 k-mesh, bands at 2 k-points): 16 s on 16 vCPUs (AMD EPYC).", "Our DFT code, r²SCAN single point with band energies (3 atoms, 7×7×7 k-mesh, bands at 4 k-points): 9 s on 4 vCPUs (AMD EPYC).", "Our DFT code, r²SCAN DFPT Γ-point phonons, permittivity and Born charges with their ground state (3 atoms, 7×7×7 k-mesh, further k-points of its own for the field's response): 14 s on 4 vCPUs (AMD EPYC).", "pydefect, finite-size charge corrections, 7 runs: 2 to 3 s each on 4 vCPUs, summing to 16 s.", "Its runs, timed or not, include those on the perfect crystal, and any on an element, but not those behind its hull of competing phases."]}}